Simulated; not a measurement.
{"formula": "Hf5NbRu4", "space_group": "P4/mmm", "property": "plasma frequency and Fermi velocity", "method": {"name": "r²SCAN", "program": "The DFT code and BoltzTraP2 26.3.1", "known_error": "In our tests on 28 metals, its plasma frequencies missed the measured ones by 13% in the median and were mostly too high, most of all in the magnets Fe and FeSn, at 1.7 and 2.6 times the measured."}, "notes": ["BoltzTraP2 interpolated the bands from 1965 irreducible k-points. The sums over the Fermi surface are at 300 K, without spin–orbit coupling. The plasma frequency is Drude's, unscreened. All electrons are taken to have one mean free path λ, which isn't calculated. Correlations that make electrons heavier are left out."], "structure": {"cell": {"a": 3.232, "c": 16.715}, "sites": [["Hf", "1a", 0, 0, 0], ["Hf", "2g", 0, 0, 0.1938], ["Hf", "2g", 0, 0, 0.3867], ["Nb", "1d", 0.5, 0.5, 0.5], ["Ru", "2h", 0.5, 0.5, 0.0965], ["Ru", "2h", 0.5, 0.5, 0.2894]], "relaxed_in": "r²SCAN", "starting_structure": "a calculated one from the Alexandria database"}, "values": {"plasma_frequency_eV": 4.09, "rms_fermi_velocity_1e5_m_per_s": 5.14, "resistivity_times_mean_free_path_1e-16_ohm_m2": 16.1, "lowest_plasma_frequency_eV": 2.96, "highest_plasma_frequency_eV": 4.56, "resistivity_times_mean_free_path_along_best_axis_1e-16_ohm_m2": 12.8, "resistivity_times_mean_free_path_along_worst_axis_1e-16_ohm_m2": 33.6}, "ground_state": {"method": "r²SCAN", "program": "dft", "energy_above_hull_meV_per_atom": 21, "magnetic_order": "none"}, "notes_on_the_results": {"notes": ["The plasma frequency is 4.56 eV in the ab plane and 2.96 along c, with a root mean square of 4.09. On their own k-mesh, these sums have 0.42 states per eV and atom at the Fermi level.", "The resistivity times λ is 12.8 × 10⁻¹⁶ Ω m² in the ab plane and 33.6 along c, with a harmonic mean of 16.1."]}, "run_times": {"this_property": ["r²SCAN single point with band energies (10 atoms, 288 k-points, bands at 56 k-points): 22 s on 4 vCPUs (AMD EPYC).", "r²SCAN single point with band energies, 9 runs (10 atoms, 288 k-points): from 11 s (bands at 132 k-points) to 39 s (bands at 982 k-points) on 16 vCPUs, summing to 3.9 min.", "BoltzTraP2, band interpolation and Boltzmann transport, 5 runs (10 atoms, 8 bands): from 3 s (56 irreducible k-points) to 27 s (1,965 irreducible k-points) on 4 vCPUs (AMD EPYC), summing to 45 s.", "Together these used 67 vCPU-minutes."]}}